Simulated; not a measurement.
{"formula": "Bi3TeS2", "space_group": "P-3m1", "property": "electric field gradients and quadrupole couplings", "method": {"name": "r²SCAN+rVV10", "program": "dft", "known_error": "In our tests on 74 crystals, 83 quadrupole couplings of various elements lay typically 10% from the measured ones, and within 25% four times in five, though small ones can be far off."}, "notes": ["Spin–orbit coupling is left out, which can move the gradients at and beside Bi and Te. In our tests it moved some heavy elements' by next to nothing, and Bi's in Bi₂Se₃ by over half.", "The remaining notes are on the crystal's structure and ground state.", "The ground state's two gaps alone don't show whether spin–orbit coupling has inverted the bands."], "caution": "Some of these results are doubtful; see the notes after them.", "values": {"sites": null}, "structure": {"cell": {"a": 4.193, "c": 23.684}, "sites": [["Bi", "2c", 0, 0, 0.1115], ["Bi", "2d", "1/3", "2/3", 0.2606], ["Bi", "2d", "1/3", "2/3", 0.5372], ["Te", "2c", 0, 0, 0.3375], ["S", "2d", "1/3", "2/3", 0.0561], ["S", "2d", "1/3", "2/3", 0.8127]], "relaxed_in": "r²SCAN+rVV10", "starting_structure": "a calculated one, made by putting other elements into a structure from the Materials Project or the Crystallography Open Database and relaxing it with the learned potential PET-OMat"}, "ground_state": {"method": "r²SCAN+rVV10", "program": "dft", "energy_above_hull_meV_per_atom": 36, "magnetic_order": "none"}, "notes_on_the_results": {"notes": ["The gradients are for atoms at rest. Vzz is the tensor's principal value of largest size, in 10²¹ V/m², and η its asymmetry. C_Q is the size of eQVzz/h, for ²⁰⁹Bi, which has spin 9/2 and Q = −422 mb (arXiv:2503.19488). A site's number counts its element's sites in the structure's order. None is given as a value, since a gradient at Bi didn't settle.", "The gradient at Bi1 didn't settle, since its Vzz of about −0.21 changes by 0.21 on a coarser mesh of k-points.", "At Bi2, Vzz = +0.94 along c and η = 0, so ²⁰⁹Bi has C_Q = 9.64 MHz and its highest NQR line at 1.61 MHz. A coarser mesh of k-points changes it by 14%.", "At Bi3, Vzz = +0.67 along c and η = 0, so ²⁰⁹Bi has C_Q = 6.86 MHz and its highest NQR line at 1.14 MHz. A coarser mesh of k-points changes it by 15%.", "By Löwdin's projections, Bi2's p orbital along the axis of Vzz holds 0.83 electrons, and the two across it 0.83 each on average; Bi3's p orbital along the axis of Vzz holds 1.06 electrons, and the two across it 1.01 each on average. These counts move charge from anions to cations, so they compare only between sites with like neighbours, and to about 0.03 electron. In our tests an imbalance of under 0.2 electron followed the gradient poorly.", "Vzz at other sites: Te +5.09, S1 −5.75, S2 +0.61.", "At another element's site that isn't called unsure, a coarser mesh of k-points may change the gradient by up to a quarter, or by 0.04 × 10²¹ V/m² where it is small.", "The remaining notes are on the crystal's structure and ground state.", "The ground state's bands, in r²SCAN+rVV10, touch or overlap only slightly, and that functional can close a real gap."]}, "run_times": {"this_property": ["r²SCAN+rVV10 single point with electric field gradients, 2 runs (12 atoms, 800 eV cutoff): 27 s (288 k-points) and 36 s (576 k-points) on 16 vCPUs (AMD EPYC).", "r²SCAN+rVV10 single point (12 atoms, 288 k-points): 13 s on 16 vCPUs (AMD EPYC).", "Together these used 20 vCPU-minutes."]}}